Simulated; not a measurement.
{"material": "amorphous SiO₂/largely crystalline HfO₂ with an oxide layer of 50% Ca and 50% Y", "family": "dipole layers between amorphous silica and largely crystalline hafnia", "design": {"dopant": "Ca", "codopant": "Y", "share": 50}, "added_cations_1e14_per_cm2": {"Ca": 3.63, "Y": 3.63}, "method": "Learned potentials made this structure. NEP89 quenched the two films, and PET-MAD relaxed them, and then, with every mass set to 25 u, melted the middle of the stack at 5000 K, held it at 3200 K for 4.5 ps, cooled it to 1400 K in 9 ps and then to 100 K, and relaxed it. r²SCAN at 500 eV (PAW, Γ point, dipole correction) then relaxed it for up to 12 steps, towards 0.12 eV/Å. Atoms tagged 0 stayed where the potentials put them, and those tagged 2 moved as one body. The undoped stacks' and crystalline oxides' values were calculated beforehand in the DFT code, with the same PAW files. A threshold shift is the vacuum step of a blank, which is the same stack with a layer of HfO₂, less this stack's.", "check_against_measurements": "This method missed its check: for six elements, differences between mean shifts were 0.32 V off, where 0.25 was allowed and predicting no change gives 0.44. That supports a large change's direction, and not its size. The other quantities are unchecked. No measured shift was compared for Ca. Measured with Y alone, in other stacks: −0.14 V for 0.1 nm of its oxide, and −0.22 V for 0.7 nm (Zheng et al., IEEE Transactions on Electron Devices, 2022).", "limits": "There is no silicon channel, gate metal or fixed charge, and the layer was put at the interface by hand. The potentials have no explicit long-range electrostatics. PET-MAD's energies favour large dipoles more than r²SCAN's do, so it probably exaggerates differences between layers. The slab's free faces can set its gap. The melt's height is fixed by an assumed volume for each oxide, which the added thickness mostly repeats.", "note": "This is one small glass. Its step scatters from glass to glass by 0.6 to 1.2 V, depending on the layer, so only the mean of many is a prediction. A state's shares are as the DFT code divides it among the atoms, and another division would give other shares.", "zero_of_the_shifts": "The blank only adds HfO₂ to HfO₂, which should shift nothing, yet its vacuum step lies 0.26 ± 0.05 V from that of the stack with no layer, for an unknown cause. So the zero of these shifts is unsure by about that much, and those from the blank were mostly more negative than the measured ones.", "threshold_shift_of_all_cells_V": {"mean": -0.735, "standard_error": 0.08, "cells": 128, "mean_from_the_stack_with_no_layer": -0.47}, "r2SCAN": {"vacuum_step_hafnia_less_silica_eV": -2.049, "slab_gap_eV": 3.08, "highest_filled_state_shares": {"O": 0.96, "Si": 0.04, "Hf": 0.0, "Ca": 0.01, "Y": 0.0}, "lowest_empty_state_shares": {"O": 0.46, "Si": 0.0, "Hf": 0.51, "Ca": 0.02, "Y": 0.02}, "threshold_shift_V": 1.253, "largest_force_left_eV_per_angstrom": 0.095, "dopants": {"Ca": {"effective_coordination_number": 5.19, "oxygen_bond_angstrom": 2.367, "share_of_its_oxygens_on_Si": 0.41, "share_of_its_oxygens_on_Hf": 0.5}, "Y": {"effective_coordination_number": 5.06, "oxygen_bond_angstrom": 2.276, "share_of_its_oxygens_on_Si": 0.25, "share_of_its_oxygens_on_Hf": 0.62}}, "Si_O_Si_bridges": 46, "oxygens_on_one_Si": 5, "O_O_bonds": 0}, "structure_from_the_learned_potentials": {"cell_angstrom": [10.5, 10.5, 29.0], "elements": "O Si O O Si O O O Si O O O Si Si O O Si O O Si Si Si O O O O O O O Si Si O O Si O Si Si O Si O O O O O O O Si O O Si O Si O Si O Si O O O Si O O O Si O O Si Si O O O O O O Hf O O Hf O Hf O Hf O O Hf O O O O O O Hf O O Hf Hf O O Hf O Hf O O O O O O Hf Hf Hf O Hf O Hf Hf O Hf O O O O Hf O O O Hf Hf O O Hf O O O Hf O O Hf O O O Hf O O O O O Ca O Y Y Ca Y O O O O Ca Y O O Ca O", "tags": "111010011110011110000000011011011100110100001000111110100110100100001011222122221211212122112121111122112111112221121122112212211222121112221221111111111111111111", "positions_angstrom": [[0.018, 8.732, 12.532], [9.614, 9.792, 13.313], [5.27, 5.446, 9.505], [5.727, 4.44, 7.37], [5.02, 8.966, 11.254], [9.86, 3.636, 5.97], [4.069, 10.345, 7.709], [6.943, 6.738, 8.731], [0.643, 1.693, 11.986], [7.005, 3.979, 9.842], [7.325, 6.644, 13.447], [3.89, 1.062, 5.366], [5.192, 7.603, 6.154], [6.028, 1.197, 10.887], [0.8, 4.88, 10.122], [2.999, 6.252, 9.404], [1.425, 6.254, 9.428], [2.062, 2.992, 5.719], [9.553, 6.292, 6.128], [6.739, 4.906, 8.527], [4.602, 10.347, 6.163], [10.162, 10.208, 6.596], [0.714, 2.523, 7.906], [4.682, 3.587, 5.282], [3.867, 2.398, 7.625], [9.742, 9.838, 14.919], [2.131, 1.197, 12.379], [0.279, 1.008, 5.799], [8.915, 2.31, 9.177], [7.903, 8.021, 9.136], [3.622, 2.554, 6.005], [1.011, 7.426, 10.5], [4.756, 1.61, 11.848], [7.011, 8.222, 13.34], [6.201, 0.14, 6.331], [4.479, 6.776, 8.998], [0.816, 7.372, 12.119], [0.44, 1.432, 10.411], [4.22, 1.172, 8.651], [3.153, 1.032, 9.876], [7.399, 4.626, 5.394], [4.439, 8.884, 5.456], [8.222, 4.952, 7.841], [5.248, 6.187, 5.36], [5.651, 1.508, 9.335], [1.017, 6.368, 7.836], [5.783, 4.693, 5.777], [9.318, 7.638, 8.464], [10.456, 5.951, 12.383], [0.03, 4.586, 11.522], [3.653, 9.709, 11.721], [3.387, 0.783, 11.468], [10.0, 0.869, 12.841], [8.778, 4.847, 6.294], [6.134, 10.106, 10.99], [7.301, 9.563, 6.834], [8.658, 9.953, 6.055], [0.651, 3.291, 12.321], [5.593, 8.108, 12.491], [10.303, 7.266, 7.22], [7.396, 1.934, 11.328], [10.142, 0.188, 8.15], [4.367, 7.405, 7.524], [8.154, 3.025, 10.38], [7.586, 9.566, 8.436], [0.325, 8.695, 6.566], [10.347, 1.604, 8.917], [0.586, 2.57, 6.291], [9.001, 4.069, 11.285], [6.732, 8.081, 6.431], [7.918, 7.958, 10.721], [4.796, 8.031, 10.001], [8.821, 9.417, 21.704], [5.321, 6.694, 21.903], [1.822, 8.169, 23.289], [7.11, 7.993, 19.96], [3.563, 1.773, 23.712], [0.068, 0.332, 22.182], [5.314, 4.165, 21.706], [0.068, 5.581, 22.189], [7.644, 3.896, 15.106], [5.323, 8.168, 23.293], [3.509, 5.273, 20.052], [3.52, 0.076, 20.049], [7.069, 0.33, 22.19], [0.076, 5.281, 19.968], [7.067, 1.77, 23.718], [6.822, 2.847, 19.242], [0.071, 9.464, 23.656], [1.819, 6.694, 21.901], [0.182, 7.979, 19.844], [8.774, 3.829, 19.548], [1.818, 1.445, 21.897], [7.168, 0.069, 19.962], [8.815, 2.917, 23.294], [1.944, 9.057, 19.546], [3.742, 8.109, 19.549], [6.028, 8.309, 17.757], [7.242, 1.107, 18.169], [10.49, 6.49, 16.078], [1.816, 2.916, 23.29], [7.074, 9.464, 23.666], [8.874, 5.09, 17.962], [1.706, 10.49, 18.107], [3.571, 7.024, 23.712], [8.97, 10.306, 18.058], [3.754, 2.902, 19.266], [5.286, 4.193, 19.589], [0.05, 1.248, 18.562], [7.129, 6.641, 18.36], [0.068, 1.769, 23.714], [3.569, 5.581, 22.188], [8.82, 6.695, 21.902], [3.346, 1.252, 18.194], [1.793, 3.975, 19.581], [8.818, 1.447, 21.9], [0.197, 6.58, 18.235], [6.506, 8.606, 14.85], [3.573, 9.466, 23.664], [0.072, 7.022, 23.717], [10.499, 2.746, 19.943], [8.906, 9.034, 19.7], [5.326, 9.415, 21.708], [5.319, 1.443, 21.904], [7.147, 5.281, 20.036], [8.822, 8.168, 23.29], [7.068, 5.58, 22.191], [8.915, 2.348, 17.962], [2.059, 7.272, 13.112], [3.568, 0.331, 22.187], [7.059, 4.212, 23.667], [1.825, 9.416, 21.703], [1.698, 5.084, 17.907], [5.315, 2.918, 23.292], [5.234, 0.348, 18.121], [0.024, 0.018, 20.118], [5.394, 9.246, 19.544], [8.81, 4.167, 21.709], [7.073, 7.02, 23.718], [1.816, 4.165, 21.707], [9.001, 5.006, 15.901], [0.061, 4.212, 23.663], [3.564, 4.216, 23.664], [5.511, 5.389, 17.961], [8.052, 9.436, 12.998], [3.274, 5.261, 15.48], [8.68, 1.977, 15.013], [3.456, 1.716, 16.293], [2.072, 3.552, 16.084], [2.071, 7.073, 15.231], [3.584, 6.573, 17.956], [5.598, 6.418, 15.257], [1.706, 7.806, 17.807], [7.201, 0.518, 16.241], [7.501, 6.556, 16.29], [1.59, 2.514, 18.048], [6.876, 6.103, 11.2], [8.266, 8.934, 16.257], [8.918, 7.723, 18.083], [4.021, 7.833, 15.81], [5.04, 9.916, 15.952], [10.401, 3.534, 15.593]]}, "structure_after_r2SCAN": {"cell_angstrom": [10.5, 10.5, 29.0], "elements": "O Si O O Si O O O Si O O O Si Si O O Si O O Si Si Si O O O O O O O Si Si O O Si O Si Si O Si O O O O O O O Si O O Si O Si O Si O Si O O O Si O O O Si O O Si Si O O O O O O Hf O O Hf O Hf O Hf O O Hf O O O O O O Hf O O Hf Hf O O Hf O Hf O O O O O O Hf Hf Hf O Hf O Hf Hf O Hf O O O O Hf O O O Hf Hf O O Hf O O O Hf O O Hf O O O Hf O O O O O Ca O Y Y Ca Y O O O O Ca Y O O Ca O", "tags": "111010011110011110000000011011011100110100001000111110100110100100001011222122221211212122112121111122112111112221121122112212211222121112221221111111111111111111", "positions_angstrom": [[0.327, 8.728, 12.498], [9.872, 9.754, 13.247], [5.282, 5.437, 9.486], [5.727, 4.44, 7.37], [5.113, 8.974, 11.294], [9.86, 3.636, 5.97], [4.069, 10.345, 7.709], [6.934, 6.754, 8.713], [0.745, 1.706, 11.937], [7.033, 3.999, 9.854], [7.422, 6.575, 13.321], [3.89, 1.062, 5.366], [5.192, 7.603, 6.154], [6.08, 1.208, 10.837], [0.796, 4.866, 10.092], [3.024, 6.18, 9.347], [1.456, 6.218, 9.406], [2.062, 2.992, 5.719], [9.553, 6.292, 6.128], [6.739, 4.906, 8.527], [4.602, 10.347, 6.163], [10.162, 10.208, 6.596], [0.714, 2.523, 7.906], [4.682, 3.587, 5.282], [3.867, 2.398, 7.625], [10.083, 9.78, 14.842], [2.227, 1.235, 12.379], [0.279, 1.008, 5.799], [8.942, 2.338, 9.199], [7.902, 8.024, 9.132], [3.622, 2.554, 6.005], [1.141, 7.383, 10.508], [4.827, 1.618, 11.824], [7.273, 8.197, 13.251], [6.201, 0.14, 6.331], [4.479, 6.776, 8.998], [1.042, 7.314, 12.132], [0.5, 1.412, 10.383], [4.22, 1.172, 8.651], [3.183, 1.013, 9.888], [7.399, 4.626, 5.394], [4.439, 8.884, 5.456], [8.222, 4.952, 7.841], [5.248, 6.187, 5.36], [5.668, 1.528, 9.3], [1.017, 6.368, 7.836], [5.783, 4.693, 5.777], [9.318, 7.638, 8.464], [10.614, 5.938, 12.421], [0.071, 4.599, 11.517], [3.735, 9.712, 11.752], [3.465, 0.78, 11.468], [10.161, 0.856, 12.831], [8.778, 4.847, 6.294], [6.186, 10.114, 10.91], [7.301, 9.563, 6.834], [8.658, 9.953, 6.055], [0.7, 3.29, 12.278], [5.756, 8.27, 12.598], [10.303, 7.266, 7.22], [7.436, 1.944, 11.313], [10.142, 0.188, 8.15], [4.367, 7.405, 7.524], [8.188, 3.06, 10.401], [7.586, 9.566, 8.436], [0.325, 8.695, 6.566], [10.347, 1.604, 8.917], [0.586, 2.57, 6.291], [9.03, 4.112, 11.303], [6.732, 8.081, 6.431], [7.898, 7.938, 10.721], [4.82, 7.943, 10.119], [9.556, 9.23, 21.704], [6.056, 6.507, 21.903], [2.557, 7.982, 23.289], [7.827, 7.808, 19.949], [4.298, 1.586, 23.713], [0.803, 0.145, 22.183], [6.05, 3.978, 21.706], [0.803, 5.394, 22.19], [8.412, 3.729, 15.118], [6.058, 7.981, 23.293], [4.236, 5.118, 20.057], [4.222, -0.085, 20.058], [7.804, 0.143, 22.19], [0.791, 5.112, 19.967], [7.802, 1.583, 23.718], [7.528, 2.702, 19.243], [0.806, 9.277, 23.656], [2.554, 6.507, 21.901], [0.892, 7.816, 19.854], [9.501, 3.672, 19.547], [2.553, 1.258, 21.897], [7.894, -0.105, 19.979], [9.55, 2.73, 23.294], [2.656, 8.901, 19.541], [4.467, 7.961, 19.514], [6.805, 8.178, 17.722], [7.942, 0.961, 18.2], [11.22, 6.346, 16.094], [2.551, 2.729, 23.29], [7.81, 9.277, 23.666], [9.583, 4.938, 17.959], [2.424, 10.34, 18.106], [4.306, 6.837, 23.713], [9.663, 10.161, 18.052], [4.494, 2.759, 19.267], [6.011, 4.059, 19.591], [0.768, 1.096, 18.566], [7.869, 6.465, 18.341], [0.803, 1.582, 23.714], [4.304, 5.394, 22.188], [9.555, 6.508, 21.902], [4.067, 1.098, 18.23], [2.523, 3.822, 19.584], [9.553, 1.26, 21.901], [0.908, 6.43, 18.24], [7.054, 8.515, 14.85], [4.308, 9.28, 23.664], [0.808, 6.835, 23.717], [11.227, 2.58, 19.948], [9.622, 8.874, 19.689], [6.062, 9.228, 21.708], [6.054, 1.256, 21.904], [7.884, 5.118, 20.034], [9.557, 7.981, 23.291], [7.803, 5.393, 22.191], [9.628, 2.201, 17.98], [2.313, 7.158, 13.087], [4.303, 0.144, 22.187], [7.794, 4.026, 23.667], [2.56, 9.228, 21.703], [2.427, 4.934, 17.918], [6.05, 2.731, 23.292], [5.94, 0.18, 18.167], [0.749, -0.149, 20.11], [6.127, 9.066, 19.538], [9.545, 3.98, 21.709], [7.808, 6.833, 23.718], [2.551, 3.978, 21.707], [9.737, 4.849, 15.895], [0.796, 4.025, 23.664], [4.299, 4.028, 23.664], [6.221, 5.263, 17.956], [8.339, 9.377, 12.879], [3.962, 5.188, 15.474], [9.377, 1.783, 15.1], [4.211, 1.546, 16.324], [2.81, 3.428, 16.113], [2.706, 6.982, 15.19], [4.266, 6.425, 17.927], [6.208, 6.337, 15.293], [2.404, 7.661, 17.82], [7.822, 0.422, 16.286], [8.22, 6.412, 16.236], [2.327, 2.361, 18.072], [6.814, 6.089, 11.147], [8.792, 8.778, 16.274], [9.636, 7.569, 18.075], [4.618, 7.78, 15.826], [5.634, 9.885, 15.939], [11.165, 3.385, 15.651]]}, "run_times": ["melt and quench of 2 cells with the learned potential PET-MAD, 64 runs (162 atoms): 2,284 to 5,014 s each on 4 vCPUs (AMD EPYC, Intel Xeon).", "r²SCAN relaxation, 128 runs (162 atoms): 101 to 951 s each on 16 vCPUs (AMD EPYC, Intel Xeon).", "HSE06 single point, 4 runs (162 atoms): 421 to 576 s each on 16 vCPUs (AMD EPYC)."]}